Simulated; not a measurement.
{"formula": "La2AgAl2", "space_group": "C2/m", "property": "optical response and colour of a metal", "method": {"name": "r²SCAN", "program": "dft", "known_error": "In our tests on 21 metals, its reflectance near 633 nm missed the measured one by 4 percentage points in the median, but by 19 to 28 in copper, TiN and AuAl₂, and in an earlier test by 38 in VN."}, "notes": ["The spectrum is that of independent particles, without local fields or spin–orbit coupling. The free electrons' damping isn't calculated, but taken as 0.1 eV. The transitions between bands are smeared by 0.1 eV, and their lifetimes, which would smooth peaks and dips, are left out.", "A reflectance is a flat surface's at normal incidence, and the colour is that of its mirror reflection in daylight. They and ε are means over polarisations. The film is free-standing and has that mean ε, and the sunlight is AM1.5G. The sphere is far smaller than the wavelength, and a value for a range is a mean over photon energy.", "r²SCAN puts the filled d bands of Ag too high, so any transitions from them begin too low, in a true metal by some tenths of an eV. r²SCAN misplaces the f levels of La, so the transitions from or to them are unreliable.", "The lowest plasmon is taken as the first energy at which ε₁ rises through zero with an ε₂ under 2, or under 5 if that zero is sharp. The strongest peak of energy loss can lie far higher. Over 8 eV ε₁ often grazes zero, so the plasmon can be many eV wide, and another zero could have counted. Its energy hasn't been tested against measurement."], "structure": {"cell": {"a": 12.028, "b": 4.816, "c": 9.467, "beta": 113.16}, "sites": [["La", "4i", 0.114, 0, 0.3945], ["La", "4i", 0.1469, 0, 0.0148], ["Ag", "4i", 0.2192, 0, 0.7315], ["Al", "4i", 0.4068, 0, 0.3437], ["Al", "4i", 0.4607, 0, 0.8454]], "relaxed_in": "r²SCAN", "starting_structure": "a calculated one from the Alexandria database"}, "values": {"unscreened_plasma_energy_of_free_electrons_eV": 2.72, "least_unscreened_plasma_energy_over_polarisations_eV": 2.53, "polarisation_of_plasmon_and_onset": "in the direction in which the crystal conducts best", "lowest_plasmon_eV": 11.88, "interband_onset_eV": null, "reflectance_percent": {"450 nm": 61, "550 nm": 62, "633 nm": 61, "650 nm": 61}, "permittivity_at_633_nm": {"ε1": -4.5, "ε2": 26}, "interband_ε2": {"0.5 eV": 48, "0.75 eV": 39, "1 eV": 38, "1.25 eV": 39, "1.5 eV": 33, "2 eV": 25, "3 eV": 11, "5 eV": 6.8}, "plasmonic_quality_−ε1/ε2_at_633_nm": 0.17, "colour_CIELAB": {"L*": 83, "a*": -1, "b*": 1, "C*": 1}, "sunlight_absorbed_by_an_opaque_piece_percent": 39, "daylight_through_a_10_nm_film_percent": 19, "width_of_hyperbolic_range_eV": 0.0, "absorption_of_a_small_sphere_in_water_um2_per_um3": {"400 to 700 nm": 15, "700 to 1350 nm": 4.1}, "mean_interband_ε2_from_800_to_2500_nm": 38}, "ground_state": {"method": "r²SCAN", "program": "dft", "energy_above_hull_meV_per_atom": 45, "magnetic_order": "none"}, "notes_on_the_results": {"notes": ["The free electrons' plasma energy is 2.72 eV (2.9 along b, 2.7 at 6° from a and 2.5 nearly perpendicular to the ab plane). The plasmon is given for light polarised in the direction in which the crystal conducts best. That polarisation's ε₁ first rises through zero at 0.61 eV, but with an ε₂ of 36 that is too damped to count as a plasmon. The lowest zero that is sharp, or has little loss, is the plasmon at 11.88 eV.", "For light polarised in the direction in which the crystal conducts best, the ε₂ of the transitions between bands is already over 1 at 0.3 eV, the lowest energy that is looked at, so no onset is given. A clear window, in which it stays under 1 just above the plasmon, is looked for only where the plasmon lies under 5 eV.", "At 633 nm, by axis, ε is −10 + 31i at 36° from c, −3.6 + 23i at 13° from a and 0.66 + 25i along b. Depending on the polarisation, the reflectance runs from 57 to 67%, a contrast of 10 points.", "The absorption of a small sphere of it in water has no strong, clear peak between 0.5 and 5 eV, but rises to 78 μm² per μm³ by 5 eV. The sphere's plasmon needs ε₁ near −3.5 and a small ε₂.", "From 1.19 eV to 2.02 eV, ε₁ is negative for one polarisation and positive for another, and that is the widest of several such stretches. But to count as hyperbolic it has to be larger in size than ε₂ in both, and no such range is 0.05 eV wide. Within that stretch it comes nearest at 1.43 eV, where ε is −6.7 + 34i at 25° from c and 5.4 + 27i along b."]}, "run_times": {"this_property": ["r²SCAN single point with independent-particle optics (10 atoms, 240 k-points, 120-point k-mesh for the optics, 166 bands, k·p interpolation between the k-points): 96 s on 16 vCPUs (Intel Xeon)."]}}